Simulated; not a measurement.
{"formula": "Cs2NaBiCl6", "space_group": "Fm-3m", "property": "relaxed structure and ground state", "method": {"name": "r²SCAN+rVV10", "program": "dft", "spin_orbit_shift_from": {"band gap": "r²SCAN+rVV10+SOC", "formation energy": "r²SCAN+rVV10+SOC"}, "in_general": "The crystal is relaxed with density functional theory in a plane-wave PAW code, using r²SCAN+rVV10, with spin. That is r²SCAN, a meta-GGA functional, with the nonlocal rVV10 term for dispersion forces. DFT starts from a learned potential's guess (PET-MAD or PET-OMat) where that lies near the starting structure, and from the starting structure too where the guess goes far. A few collinear magnetic orders are tried wherever a moment survives, and the relaxation keeps the starting symmetry unless such an order lowers it. All this is at 0 K, for perfectly ordered crystals, without zero-point energy, spin–orbit coupling or a Hubbard U."}, "values": {"volume_Å3_per_atom": 31.2, "density_g_per_cm3": 3.78, "formation_energy_eV_per_atom": -1.939, "cohesive_energy_eV_per_atom": 3.25, "band_gap_eV": 4.18, "least_direct_gap_eV": 4.35, "formation_energy_with_spin_orbit_eV_per_atom": -1.894, "band_gap_with_spin_orbit_eV": 3.2, "magnetic_order": "none"}, "structure": {"cell": {"a": 10.767}, "sites": [["Cs", "8c", 0.25, 0.25, 0.25], ["Na", "4a", 0, 0, 0], ["Bi", "4b", 0.5, 0.5, 0.5], ["Cl", "24e", 0.2502, 0, 0]], "relaxed_in": "r²SCAN+rVV10", "starting_structure": "a measured one from the Crystallography Open Database", "before_relaxation": {"space_group": "Fm-3m", "cell": {"a": 10.843}, "sites": [["Cs", "8c", 0.25, 0.25, 0.25], ["Na", "4a", 0, 0, 0], ["Bi", "4b", 0.5, 0.5, 0.5], ["Cl", "24e", 0.2523, 0, 0]]}}, "measured": ["Measured at 298 K: a = 10.843 Å (Majher et al., Chemistry of Materials, 2019; COD 4002957). The relaxed volume is 2.1% smaller. In the measured cell, the relaxed fractional coordinates put every atom within 0.03 Å of its measured place."], "notes_on_the_results": {"notes": ["Relaxed Cs₂NaBiCl₆: space group Fm-3m, 10 atoms in the primitive cell, 31.20 Å³ per atom, 3.78 g/cm³", "Neighbours: Cs has 12 Cl at 3.81 Å [CsCl₁₂ cuboctahedron]. Na has 6 Cl at 2.69 Å [NaCl₆ octahedron]. Bi has 6 Cl at 2.69 Å [BiCl₆ octahedron]. Cl has 1 Bi at 2.69 Å, 1 Na at 2.69 Å and 4 Cs at 3.81 Å.", "Formation energy: −1.939 eV per atom, from bcc Cs (space group Im-3m), bcc Na (space group Im-3m), rhombohedral Bi (space group R-3m) and Cl₂ molecules.", "Magnetism: no moments survive from a start with parallel spins.", "Band gap (r²SCAN+rVV10): 4.18 eV, indirect, from W to L. The least direct gap is 4.35 eV, at L.", "Band gap in r²SCAN+rVV10, with spin–orbit coupling: 3.20 eV, against 4.18 eV without it. With it the least direct gap is 3.52 eV.", "In r²SCAN+rVV10 the coupling raises the formation energy by 0.045 eV per atom, to −1.894."]}, "run_times": {"this_calculation": ["r²SCAN+rVV10 single point, 3 runs (10 atoms): from 4 s (3×3×3 k-mesh) to 7 s (3×3×3 k-mesh, spin-polarised) on 4 vCPUs (AMD EPYC), summing to 17 s.", "r²SCAN+rVV10 relaxation (10 atoms, 3×3×3 k-mesh, 5 steps): 9 s on 4 vCPUs (AMD EPYC).", "r²SCAN+rVV10 single point with band energies, 2 runs (10 atoms, 3×3×3 k-mesh): 4 s (bands at 13 k-points) and 5 s (bands at 22 k-points) on 4 vCPUs (AMD EPYC).", "r²SCAN+rVV10+SOC single point with band energies, 2 runs (10 atoms, 3×3×3 k-mesh): 5 s (bands at 10 k-points) and 7 s (with a search for the band edges over many further k-points) on 16 vCPUs (AMD EPYC).", "Together these used 5.5 vCPU-minutes."]}}